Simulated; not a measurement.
{"formula": "MnAl5", "space_group": "P-62m", "property": "electric field gradients and quadrupole couplings", "method": {"name": "r²SCAN", "program": "dft", "known_error": "In our tests on 74 crystals, none a known magnet or with a U, 83 quadrupole couplings lay typically 10% from the measured ones, but small ones can be far off, and in four salts with nearly degenerate d orbitals Fe's Mössbauer splittings were mostly 1.6 to 3 times too large."}, "notes": ["The gradients are for atoms at rest. Vzz is the tensor's principal value of largest size. A coupling is the size of eQVzz/h, for the isotope's tabulated quadrupole moment Q (Stone, IAEA, INDC(NDS)-0833, 2021). A site's number counts its element's sites in the structure's order.", "The remaining notes are on the crystal's structure and ground state.", "r²SCAN can give a metal moments that are too large, or that the real one lacks, and can choose the wrong order."], "caution": "Some of these results are doubtful; see the notes after them.", "structure": {"cell": {"a": 4.754, "c": 4.561}, "sites": [["Mn", "1a", 0, 0, 0], ["Al", "2c", "1/3", "2/3", 0], ["Al", "3g", 0.3209, 0, 0.5]], "relaxed_in": "r²SCAN", "starting_structure": "a calculated one from the Alexandria database"}, "values": {"sites": {"Mn": {"Vzz_1e21_V_per_m2": -0.95, "asymmetry": 0.04, "isotope": "55Mn", "quadrupole_coupling_size_MHz": 7.56, "highest_NQR_line_MHz": 2.27}, "Al1": {"Vzz_1e21_V_per_m2": 1.82, "asymmetry": 0.04, "Vzz_axis": "along c", "isotope": "27Al", "quadrupole_coupling_size_MHz": 6.44, "highest_NQR_line_MHz": 1.93}, "Al2": {"Vzz_1e21_V_per_m2": 0.72, "asymmetry": 0.94, "isotope": "27Al", "quadrupole_coupling_size_MHz": 2.56, "highest_NQR_line_MHz": 0.683}}}, "ground_state": {"method": "r²SCAN", "program": "dft", "energy_above_hull_meV_per_atom": 62, "magnetic_order": "antiferromagnetic"}, "notes_on_the_results": {"notes": ["By Löwdin's projections, Al1's p orbital along the axis of Vzz holds 0.62 electrons, and the two across it 0.78 each on average; Al2's p orbital along the axis of Vzz holds 0.68 electrons, and the two across it 0.76 each on average. These counts move charge from anions to cations, so they compare only between sites with like neighbours, and to about 0.03 electron. In our tests an imbalance of under 0.2 electron followed the gradient poorly.", "At Mn, a coarser mesh of k-points may change the gradient by up to a quarter, or by 0.04 × 10²¹ V/m² where it is small.", "The gradients are those of the magnetic state, whose order, uneven filling of the orbitals or slight distortion can give a site a gradient or an asymmetry that the structure's symmetry forbids. Where it makes a site's atoms differ, the largest is given. Vzz runs from −0.51 to +0.72 at Al2. An NQR line leaves out the hyperfine field of that order, which would split it.", "Where the asymmetry is near 1, Vzz's sign and axis say little.", "The remaining notes are on the crystal's structure and ground state.", "A non-collinear magnetic order, of which none was calculated, is likely to be lower.", "In its magnetic order, a distortion strains the crystal by up to 0.5% and shifts atoms by up to 0.01 Å, which is averaged out in the structure that is given."]}, "run_times": {"this_property": ["r²SCAN single point with electric field gradients, 2 runs (12 atoms, spin-polarised): 31 s (540 k-points) and 50 s (1,215 k-points) on 16 vCPUs (AMD EPYC).", "r²SCAN single point (12 atoms, 540 k-points, spin-polarised): 34 s on 16 vCPUs (AMD EPYC).", "Together these used 31 vCPU-minutes."]}}